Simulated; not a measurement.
{"formula": "Pb2NbO2(SeO3)2Cl", "space_group": "P2_1", "property": "point defect", "of": {"defect": "interstitial H"}, "method": {"name": "HSE06 supercell at one k-point, with the atoms held where r²SCAN left them after a search in PBEsol, and corrected for its size", "program": "VASP 6.6.1, with our DFT code for the band gap and the permittivities, and pydefect 0.10.1 for the correction", "known_error": "Hydrogen's levels were 0.09 eV from measured ones on average in eight semiconductors, though in wide gaps it came out deep where a shallow state is also seen."}, "notes": ["Charges from +1 to −1 were calculated, in a supercell of 56 atoms whose images lie 10.2 Å apart. There, at one mean-value k-point, away from Γ, VASP relaxed 13 defect structures with PBEsol, and then, with r²SCAN, the best at each charge that the defect held. A relaxation stops, often at its first step in the second functional, once it is predicted to gain under 4 meV more in the first or 8 meV in the second, and that gain is counted. One that runs out of steps may have up to 50 meV left. The size correction (after Kumagai and Oba) uses a static permittivity of 13 to 29 by axis.", "VASP then ran HSE06 on four of the defect's structures and on the perfect cell, with the atoms held. Those are the states that were stable in r²SCAN or might become so, and the hybrid hasn't tested any other charge. The valence-band top is the perfect cell's highest level, moved by r²SCAN's step from its k-point to the true top, and the gap of 3.6 eV is HSE06's by our DFT code. These values leave out spin–orbit coupling, which hardly changes the ground state's gap.", "Only its likeliest places were calculated, so a lower one may have been missed. Only the nearest neighbours are listed, so longer bonds may be left out.", "In such a compound of Nb and Pb, HSE06's gap may be too wide as well as too narrow, and the levels' depths err with it.", "The remaining notes are on the crystal's structure and ground state.", "The gap in r²SCAN is typically 20 to 30% too narrow, by our tests."], "caution": "Some of these results are doubtful; see the notes after them.", "structure": {"cell": {"a": 8.656, "b": 5.429, "c": 10.803, "beta": 112.31}, "sites": [["Pb", "2a", 0.1837, 0, 0.202], ["Pb", "2a", 0.3122, 0.4523, 0.5213], ["Nb", "2a", 0.342, 0.4465, 0.9302], ["Se", "2a", 0.1142, 0.9479, 0.7932], ["Se", "2a", 0.483, 0.4443, 0.2715], ["Cl", "2a", 0.1421, 0.9306, 0.4523], ["O", "2a", 0.0918, 0.3998, 0.2654], ["O", "2a", 0.1262, 0.2184, 0.8807], ["O", "2a", 0.1759, 0.7344, 0.923], ["O", "2a", 0.3185, 0.3815, 0.1267], ["O", "2a", 0.3289, 0.505, 0.7648], ["O", "2a", 0.421, 0.6967, 0.3339], ["O", "2a", 0.4383, 0.2198, 0.3672], ["O", "2a", 0.4695, 0.1415, 0.9637]], "relaxed_in": "r²SCAN", "starting_structure": "a measured one from the Crystallography Open Database"}, "values": {"host_band_gap_eV": 3.59, "stable_charges": [1, -1], "transition_levels": [{"charges": "+1/-1", "above_valence_band_eV": 3.01, "below_conduction_band_eV": 0.58}]}, "ground_state": {"method": "r²SCAN", "program": "our DFT code", "energy_above_hull_meV_per_atom": 0, "magnetic_order": "none"}, "notes_on_the_results": {"notes": ["As the Fermi level rises through the gap, the defect's charge goes from +1 to −1. (+1/−1) lies 3.01 eV above the valence-band top and 0.58 eV below the conduction-band bottom. It takes more than one electron at once (negative U), and there the charge 0 lies 0.34 eV higher.", "Counting from the valence-band top, the study from r²SCAN's energies, in the same gap, has (+1/−1) at 2.93 eV.", "At a charge of +1, it has 1 O at 0.97 Å. At a charge of −1, it has 1 Se at 1.48 Å.", "At a charge of 0, HSE06 leaves a force of 1.8 eV/Å, net of any in the perfect cell, on an atom of a localised state that misses being stable by 0.34 eV, so that state might gain up to some tenths of an eV by relaxing."]}, "run_times": {"this_property": ["Our DFT code, r²SCAN single point (28 atoms, 24 k-points): 23 s on 4 vCPUs (AMD EPYC).", "Our DFT code, r²SCAN single point (28 atoms, 96 k-points): 22 s on 16 vCPUs (AMD EPYC).", "Our DFT code, HSE06 single point with band energies (28 atoms, 30 k-points, bands at 2 k-points): 3.6 min on 32 vCPUs (Intel Xeon).", "Our DFT code, r²SCAN single point with band energies (28 atoms, 50 k-points, bands at 4 k-points): 15 s on 16 vCPUs (AMD EPYC).", "Our DFT code, r²SCAN DFPT Γ-point phonons, permittivity and Born charges with their ground state (28 atoms, 36 k-points, further k-points of its own for the field's response): 2.9 min on 16 vCPUs (AMD EPYC).", "pydefect, finite-size charge corrections, 18 runs: 2 to 3 s each on 4 vCPUs (AMD EPYC), summing to 40 s.", "Its runs, timed or not, include those on the perfect crystal, and the semilocal search for the defect's structures."]}}